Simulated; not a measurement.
{"formula": "K2CaVF6", "space_group": "Fm-3m", "property": "refractive index and optical absorption", "method": {"name": "r²SCAN+U by independent particles, moved to HSE06's gap, without excitons, local fields, phonons or spin–orbit coupling", "program": "dft", "known_error": "We have no test on magnets, and in our tests on 54 other crystals with direct gaps over 1.2 eV, it missed the refractive index measured below the gap by 3% on average."}, "notes": ["In a magnet one shift for all transitions is crude, and those within an ion's own shell, which colour many such crystals, are missing.", "The onsets share the error of HSE06's gap. In our tests on 44 magnetic insulators of 3d metals, HSE06 missed the measured gap, mostly an edge of absorption, by 0.7 eV on average, and was usually too wide.", "The remaining notes are on the crystal's structure and ground state.", "In our tests on five chlorides and bromides, the gap in r²SCAN with a U was up to 1.5 eV too narrow. We have tested no fluoride, whose gap may be several eV too narrow.", "r²SCAN+U can choose the wrong magnetic order, or give one to a crystal that really has none."], "caution": "Some of these results are doubtful; see the notes after them.", "structure": {"cell": {"a": 8.537}, "sites": [["K", "8c", 0.25, 0.25, 0.25], ["Ca", "4a", 0, 0, 0], ["V", "4b", 0.5, 0.5, 0.5], ["F", "24e", 0.2579, 0, 0]], "relaxed_in": "r²SCAN+U (U = 1 eV on V)", "starting_structure": "a calculated one from the Alexandria database"}, "values": {"refractive_index_at_long_wavelengths": 1.46, "electronic_permittivity": 2.12, "refractive_index_at_589_nm": 1.47, "abbe_number": 75, "onset_of_direct_absorption_at_1_per_μm_eV": 5.5, "onset_above_band_gap_eV": 2.46, "onset_of_direct_absorption_at_10_per_μm_eV": 5.93, "direct_absorption_at_589_nm_per_μm": 0, "efficiency_of_an_ideal_solar_cell_0.5_μm_thick_by_direct_absorption_percent": 0.0}, "ground_state": {"method": "r²SCAN+U", "program": "dft", "energy_above_hull_meV_per_atom": 17, "magnetic_order": "antiferromagnetic", "kind_of_order_is_decided_in_this_method": false}, "notes_on_the_results": {"notes": ["Every transition is moved up by 0.84 eV, which makes the least direct gap 3.11 eV, as in HSE06. The band gap in HSE06 is 3.04 eV, and without phonons nothing is absorbed between the two.", "The transition across r²SCAN+U's least direct gap is forbidden or nearly so: its Kane energy 2|p|²/m is under 0.01 eV. No transition at that point up to 3.0 eV higher has a mean Kane energy of 1 eV.", "Direct absorption that is under 1 per μm, but can still matter in a thick piece, begins at the least direct gap of 3.11 eV.", "The polarisations' onsets lie close together: their spread, from where one reaches 1 per μm to where all do, is 0.01 eV.", "Up to 10 eV, the mean ε₂, smoothed by 0.1 eV, has a peak of 0.51 at 6.0 eV.", "Sunlight (AM1.5G) offers 1.6 mA/cm² above the band gap of 3.04 eV, of which a film 500 nm thick on a mirror, with no reflection at its front, absorbs 0.0 by direct transitions. With only the radiative loss of a perfect absorber with that gap, a film's efficiency would be 0.0%.", "The order of its spins splits polarisations that the given structure makes alike, so the spread of the onsets is unsure, and the birefringence may owe something to that order.", "The remaining notes are on the crystal's structure and ground state.", "The magnetic order is undecided, since the lowest states are too close to rank with confidence.", "The gap depends on the order: in r²SCAN+U and on the same k-points, another state, with a net moment of 3.0 μB per formula unit, has a gap that is 0.08 eV narrower."]}, "run_times": {"this_property": ["HSE06 single point (20 atoms, 32 k-points, spin-polarised): 40 s on 16 vCPUs (Intel Xeon).", "r²SCAN+U single point with independent-particle optics (20 atoms, 108 k-points, 168 bands, k·p interpolation between the k-points, spin-polarised): 2.8 min on 4 vCPUs (Intel Xeon).", "r²SCAN+U single point with independent-particle optics (20 atoms, 108 k-points, 1 k-point for the optics, 50 empty bands, spin-polarised): 13 s on 16 vCPUs (AMD EPYC).", "Together these used 25 vCPU-minutes."]}}